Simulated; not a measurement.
{"formula": "Cs2OsCl4F2", "space_group": "I4/mmm", "property": "electric field gradients and quadrupole couplings", "method": {"name": "r²SCAN+rVV10", "program": "dft", "known_error": "These runs use the DFT code's usual PAW data, as the ground state did."}, "notes": ["The gradients are for atoms at rest. Vzz is the tensor's principal value of largest size. A coupling is the size of eQVzz/h, for the isotope's tabulated quadrupole moment Q (Stone, IAEA, INDC(NDS)-0833, 2021).", "Spin–orbit coupling is left out, which can move the gradients at and beside Os. In our tests it moved some heavy elements' by next to nothing, and Bi's in Bi₂Se₃ by over half.", "We haven't compared a gradient at Os with measurement, so the known error doesn't cover it.", "The gradients are those of the magnetic state, whose order, uneven filling of the orbitals or slight distortion can give a site a gradient or an asymmetry that the structure's symmetry forbids. Where it makes a site's atoms differ, the largest is given. An NQR line leaves out the hyperfine field of that order, which would split it.", "The gradient at Os depends on how its open d shell is filled, which spin–orbit coupling, left out here, can change. In our tests on four salts of Fe with nearly degenerate d orbitals, the splittings were mostly 1.6 to 3 times too large.", "The remaining notes are on the crystal's structure and ground state.", "Without a U, the gap in r²SCAN+rVV10 of a compound with moments on an open d shell can be several times too narrow.", "With spin–orbit coupling a gap in r²SCAN+rVV10 is usually too narrow, so it needn't be nearer the real one than the gap without.", "The magnetic orders were compared without spin–orbit coupling, which is strong on Os, and can change which is lowest.", "r²SCAN+rVV10 can choose the wrong magnetic order, or give one to a crystal that really has none."], "caution": "The crystal's structure or ground state is in some doubt; see the notes after the results.", "values": {"sites": {"Cs": {"Vzz_1e21_V_per_m2": -5.65, "asymmetry": 0.0, "isotope": "133Cs", "quadrupole_coupling_size_MHz": 0.469, "highest_NQR_line_MHz": 0.1}, "Os": {"Vzz_1e21_V_per_m2": 26.6, "asymmetry": 0.0, "Vzz_axis": "along c (towards a neighbouring F)", "isotope": "189Os", "quadrupole_coupling_size_MHz": 554, "highest_NQR_line_MHz": 277}, "Cl": {"Vzz_1e21_V_per_m2": 17.6, "asymmetry": 0.37, "isotope": "35Cl", "quadrupole_coupling_size_MHz": 34.8, "highest_NQR_line_MHz": 17.8}, "F": {"Vzz_1e21_V_per_m2": 12.0, "asymmetry": 0.0}}}, "structure": {"cell": {"a": 6.994, "c": 10.011}, "sites": [["Cs", "4d", 0, 0.5, 0.25], ["Os", "2a", 0, 0, 0], ["Cl", "8h", 0.238, 0.238, 0], ["F", "4e", 0, 0, 0.1912]], "relaxed_in": "r²SCAN+rVV10", "starting_structure": "a calculated one, made by putting other elements into a structure from the Materials Project or the Crystallography Open Database and relaxing it with the learned potential PET-OMat"}, "ground_state": {"method": "r²SCAN+rVV10", "program": "dft", "energy_above_hull_meV_per_atom": 5, "magnetic_order": "antiferromagnetic"}, "notes_on_the_results": {"notes": ["By Löwdin's projections in the DFT code, Os's d orbitals hold 6.11 electrons, and dxy + dx²−y² − (dxz + dyz)/2 − dz² is +0.89, with z along the axis of Vzz. These counts move charge from anions to cations, so they compare only between sites with like neighbours, and to about 0.03 electron. A positive imbalance makes Vzz more positive, but uneven p orbitals, which aren't counted, often outweigh it.", "The remaining notes are on the crystal's structure and ground state.", "By the formula's charges, its Os has four 5d electrons, and in an octahedron spin–orbit coupling usually leaves such an ion with no moment (J = 0). So the real crystal may well have no moments on Os, and no order of them. In our tests K₂OsBr₆ and Ba₂YIrO₆ kept their moments even with the coupling, though both are really non-magnetic (Warzanowski et al., doi:10.1103/PhysRevB.108.125120, 2023; and Hammerath et al., arXiv:1707.06027, 2017)."]}, "run_times": {"this_property": ["r²SCAN+rVV10 single point with electric field gradients (18 atoms, 100 k-points, spin-polarised): 60 s on 4 vCPUs (Intel Xeon).", "r²SCAN+rVV10 single point (18 atoms, 100 k-points, spin-polarised): 18 s on 16 vCPUs (AMD EPYC).", "Together these used 8.8 vCPU-minutes."]}}